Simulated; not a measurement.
{"formula": "MnRhPdAl", "space_group": "I-4m2", "property": "altermagnetism and spin splitting", "method": {"name": "r²SCAN", "program": "dft", "known_error": "Its classing of a given order agreed with a second analysis for all 137 antiferromagnets in our tests, so it is as sure as the calculated order and structure."}, "notes": ["The remaining notes are on the crystal's structure and ground state.", "r²SCAN can give a metal moments that are too large, or that the real one lacks, and can choose the wrong order."], "caution": "The crystal's structure or ground state is in some doubt; see the notes after the results.", "values": {"is_altermagnet": false, "largest_spin_moment_within_a_sphere_μB": 3.97}, "structure": {"cell": {"a": 4.15, "c": 6.507}, "sites": [["Mn", "2a", 0, 0, 0], ["Rh", "2c", 0, 0.5, 0.25], ["Pd", "2d", 0, 0.5, 0.75], ["Al", "2b", 0, 0, 0.5]], "relaxed_in": "r²SCAN", "starting_structure": "a calculated one from the Alexandria database"}, "ground_state": {"method": "r²SCAN", "program": "dft", "energy_above_hull_meV_per_atom": 65, "magnetic_order": "antiferromagnetic"}, "notes_on_the_results": {"notes": ["In the calculated order, spins are parallel out to 4.15 Å, and opposed in all of the Mn–Mn pairs at 4.38 Å and in none at 5.87 Å. The real crystal's pattern can be another.", "It isn't an altermagnet, since a translation takes one spin's atoms to the other's, which makes the two spins' bands the same at every k-point. None of the orders that were searched is one.", "The remaining notes are on the crystal's structure and ground state.", "The crystal's relaxation began in space group F-43m with 4 atoms in the primitive cell, and didn't keep that symmetry.", "Against the structure on which the magnetic orders were first compared, the lowest one's relaxation strains the crystal by up to 6.9%."]}}